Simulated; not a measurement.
{"formula": "Ba2BiAs", "space_group": "Cmcm", "property": "band gap", "method": {"name": "HSE06, without phonons or spin–orbit coupling, but for the values that name the coupling", "program": "dft", "known_error": "In our tests HSE06 closed several narrow gaps, of up to 0.3 eV, and an optical one of 0.75 eV. A zero can also be false where the real crystal has a lower symmetry."}, "notes": ["The change that spin–orbit coupling makes to the gap is from HSE06 made self-consistent with it.", "A gap that the coupling opens usually lies between inverted bands."], "caution": "The crystal's structure or ground state is in some doubt; see the notes after the results.", "values": {"band_gap_eV": 0.0, "band_gap_with_spin_orbit_eV": 0.25}, "structure": {"cell": {"a": 4.752, "b": 14.203, "c": 8.828}, "sites": [["Ba", "8f", 0, 0.1276, 0.0067], ["Bi", "4c", 0, 0.5001, 0.25], ["As", "4c", 0, 0.6978, 0.25]], "relaxed_in": "r²SCAN+rVV10", "starting_structure": "a calculated one from the Alexandria database"}, "ground_state": {"method": "r²SCAN+rVV10", "program": "dft", "energy_above_hull_meV_per_atom": 76, "band_gap_eV": 0.0, "band_gap_with_spin_orbit_eV": 0.0, "magnetic_order": "none"}, "notes_on_the_results": {"notes": ["The bands touch, cross or nearly do, so any gap is under 0.05 eV.", "The band edges aren't followed once the gap has closed, so how far the bands overlap or have crossed is unknown.", "The remaining notes are on the crystal's structure and ground state.", "The ground state's bands, in r²SCAN+rVV10, touch or overlap only slightly, and that functional can close a real gap.", "Spin–orbit coupling takes the ground state's density of states at the Fermi level from 0.13 to 0.08 per eV per atom."]}, "run_times": {"this_property": ["HSE06 single point with band energies (8 atoms, 48 k-points, bands at 5 k-points): 22 s on 16 vCPUs (AMD EPYC).", "HSE06+SOC single point with band energies, 3 runs (8 atoms, 48 k-points): from 2.0 min (bands at 3 k-points) to 2.2 min (bands at 7 k-points) on 32 vCPUs (AMD EPYC), summing to 6.2 min.", "Together these used 3.4 vCPU-hours."]}}